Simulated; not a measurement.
{"formula": "V2Ni5Ir2", "space_group": "P-1", "property": "electric field gradients and quadrupole couplings", "method": {"name": "r²SCAN", "program": "our DFT code", "known_error": "These runs use's own PAW data, which differ from the ground state's."}, "notes": ["The gradients are for atoms at rest. Vzz is the tensor's principal value of largest size. A coupling is the size of eQVzz/h, for the isotope's tabulated quadrupole moment Q (Stone, IAEA, INDC(NDS)-0833, 2021). A site's number counts its element's sites in the structure's order.", "Spin–orbit coupling is left out, which can move the gradients at and beside Ir. In our tests it moved some heavy elements' by next to nothing, and Bi's in Bi₂Se₃ by over half."], "caution": "Some of these results are doubtful; see the notes after them.", "values": {"sites": {"V": {"Vzz_1e21_V_per_m2": -2.47, "asymmetry": 0.44, "isotope": "51V", "quadrupole_coupling_size_MHz": 3.1, "highest_NQR_line_MHz": 0.651}, "Ni1": {"Vzz_1e21_V_per_m2": -4.69, "asymmetry": 0.3, "isotope": "61Ni", "quadrupole_coupling_size_MHz": 18.4, "highest_NQR_line_MHz": 9.33}, "Ni2": {"Vzz_1e21_V_per_m2": -1.4, "asymmetry": 0.51, "isotope": "61Ni", "quadrupole_coupling_size_MHz": 5.5, "highest_NQR_line_MHz": 2.86}, "Ni3": {"Vzz_1e21_V_per_m2": 2.2, "asymmetry": 0.38, "isotope": "61Ni", "quadrupole_coupling_size_MHz": 8.6, "highest_NQR_line_MHz": 4.4}, "Ir": {"Vzz_1e21_V_per_m2": -7.78, "asymmetry": 0.99, "isotope": "191Ir", "quadrupole_coupling_size_MHz": 153, "highest_NQR_line_MHz": 88.4}}}, "structure": {"cell": {"a": 4.437, "b": 4.445, "c": 5.693, "alpha": 75.53, "beta": 83.08, "gamma": 81.12}, "sites": [["V", "2i", 0.1212, 0.5628, 0.7595], ["Ni", "1a", 0, 0, 0], ["Ni", "2i", 0.2277, 0.1029, 0.5565], ["Ni", "2i", 0.4327, 0.2175, 0.1098], ["Ir", "2i", 0.3189, 0.6709, 0.3223]], "relaxed_in": "r²SCAN", "starting_structure": "a calculated one from the Alexandria database"}, "ground_state": {"method": "r²SCAN", "program": "our DFT code", "energy_above_hull_meV_per_atom": 83, "magnetic_order": "none"}, "notes_on_the_results": {"notes": ["By Löwdin's projections in our DFT code, Ir's d orbitals hold 7.99 electrons, and dxy + dx²−y² − (dxz + dyz)/2 − dz² is −0.02, with z along the axis of Vzz. These counts move charge from anions to cations, so they compare only between sites with like neighbours, and to about 0.03 electron. A positive imbalance makes Vzz more positive, but uneven p orbitals, which aren't counted, often outweigh it.", "The gradient at Ir is less sure than the known error says.", "The gradient at Ni1, Ni2 and Ni3 is less sure than the known error says. In our repeats of gradients over 0.3 × 10²¹ V/m² that passed our other checks, our DFT code's and VASP's sizes differed by over a quarter at 17 of 48 sites of Ni, against 4% of the sites of most other elements.", "At V, Ni1, Ni2 and Ni3, a coarser mesh of k-points may change the gradient by up to a quarter, or by 0.04 × 10²¹ V/m² where it is small.", "Where the asymmetry is near 1, Vzz's sign and axis say little."]}, "run_times": {"this_property": ["Our DFT code, r²SCAN single point with electric field gradients (9 atoms, 3,960 k-points): 3.1 min on 16 vCPUs (Intel Xeon).", "Our DFT code, r²SCAN single point with electric field gradients on a coarser k-mesh as a check (9 atoms, 1,764 k-points): 38 s on 16 vCPUs (Intel Xeon).", "Our DFT code, r²SCAN single point (9 atoms, 880 k-points): 35 s on 16 vCPUs (AMD EPYC).", "Together these used 69 vCPU-minutes."]}}